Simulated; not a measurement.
{"series": "Loss of Br from AsBrZ2 as a radical, in the gas", "what_changes": "the ligand Z, which stays", "about": "These values are gathered from the members' own records, and the series may have further members that aren't given here. A pair of members is compared in the methods that have both. The methods disagree on it if two put it in opposite orders, each by more than any stated margin, and it's otherwise too close to tell if one is within that margin. Signs are counted likewise. A percentage is null where the mean size is within the margin. Agreement between methods doesn't show that they're right.", "quantities": [{"quantity": "the reaction's enthalpy at 298 K, in kJ/mol", "methods_and_checks": ["Single points, in Gaussian bases, on PBE0-D3(BJ) structures, with shared vibrational and spin–orbit terms. CCSD(T) is in a triple-zeta basis, with MP2's correction to quadruple zeta. A member may never have been made. The check that follows covers only the members that are marked as within it. On 36 measured main-group bond enthalpies (nearly all to H, halogens or alkyls, and none of them to Ga or In), ωB97M-V is off by a mean of 10 kJ/mol (3.1%), and passes the marks that were set beforehand."], "members": [{"member": "AsH2Br (Z = H)", "note": "It's within the check.", "ωB97M-V": 245.5, "PBE0-D3(BJ)": 258.3, "r²SCAN-D4": 255.5, "ωB97M(2)": 256.0, "CCSD(T)": 249.1}, {"member": "AsCl2Br (Z = Cl)", "note": "It's within the check.", "ωB97M-V": 238.4, "PBE0-D3(BJ)": 252.3, "r²SCAN-D4": 254.1, "ωB97M(2)": 250.5, "CCSD(T)": 244.3}, {"member": "AsBr3 (Z = Br)", "note": "It's within the check.", "ωB97M-V": 233.6, "PBE0-D3(BJ)": 247.8, "r²SCAN-D4": 249.0, "ωB97M(2)": 245.7, "CCSD(T)": 239.8}], "agreement": {"margin": 4.0, "all methods": {"on_each_member's_sign": {"agree": 3, "disagree": 0}, "on_each_pair's_order": {"agree": 2, "disagree": 0, "too_close_to_tell": 1}}, "PBE0-D3(BJ) against ωB97M-V": {"on_each_member's_sign": {"agree": 3, "disagree": 0}, "on_each_pair's_order": {"agree": 3, "disagree": 0}, "mean_difference": 13.6, "mean_absolute_difference_as_percent_of_the_mean_size": 5.7, "mean_absolute_difference_in_changes_between_members_as_percent_of_their_mean_size": 11.8}, "r²SCAN-D4 against ωB97M-V": {"on_each_member's_sign": {"agree": 3, "disagree": 0}, "on_each_pair's_order": {"agree": 2, "disagree": 0, "too_close_to_tell": 1}, "mean_difference": 13.7, "mean_absolute_difference_as_percent_of_the_mean_size": 5.7, "mean_absolute_difference_in_changes_between_members_as_percent_of_their_mean_size": 47.9}, "ωB97M(2) against ωB97M-V": {"on_each_member's_sign": {"agree": 3, "disagree": 0}, "on_each_pair's_order": {"agree": 3, "disagree": 0}, "mean_difference": 11.6, "mean_absolute_difference_as_percent_of_the_mean_size": 4.8, "mean_absolute_difference_in_changes_between_members_as_percent_of_their_mean_size": 13.4}, "CCSD(T) against ωB97M-V": {"on_each_member's_sign": {"agree": 3, "disagree": 0}, "on_each_pair's_order": {"agree": 3, "disagree": 0}, "mean_difference": 5.23, "mean_absolute_difference_as_percent_of_the_mean_size": 2.2, "mean_absolute_difference_in_changes_between_members_as_percent_of_their_mean_size": 21.8}}}, {"quantity": "the length of the bond that breaks, in Å", "methods_and_checks": ["Relaxed in PBE0-D3(BJ), in the DFT code. On 33 measured gas-phase bond lengths, PBE0-D3(BJ) is off by a mean of 0.009 Å (0.5%), and passes the marks that were set beforehand."], "members": [{"member": "AsH2Br (Z = H)", "PBE0-D3(BJ)": 2.345}, {"member": "AsCl2Br (Z = Cl)", "PBE0-D3(BJ)": 2.329}, {"member": "AsBr3 (Z = Br)", "PBE0-D3(BJ)": 2.331}]}]}